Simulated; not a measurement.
{"formula": "Hf3Fe8Ge", "space_group": "R3m", "property": "band gap", "method": {"name": "HSE06, without phonons or spin–orbit coupling", "program": "dft", "known_error": "In our tests HSE06 closed several narrow gaps, of up to 0.3 eV, and an optical one of 0.75 eV. A zero can also be false where the real crystal has a lower symmetry."}, "notes": ["The remaining notes are on the crystal's structure and ground state.", "r²SCAN puts the magnetic metals Cr, Fe and Co too low in energy beside many of their compounds, so one that has been made can seem unstable, most of all where that element is among its competing phases.", "r²SCAN can give a metal moments that are too large, or that the real one lacks, and can choose the wrong order."], "values": {"band_gap_eV": 0.0}, "structure": {"cell": {"a": 4.928, "c": 24.026}, "sites": [["Hf", "3a", 0, 0, 0], ["Hf", "3a", 0, 0, 0.1273], ["Hf", "3a", 0, 0, 0.5065], ["Fe", "3a", 0, 0, 0.3145], ["Fe", "3a", 0, 0, 0.8149], ["Fe", "9b", 0.1664, 0.8336, 0.398], ["Fe", "9b", 0.1675, 0.8325, 0.8983], ["Ge", "3a", 0, 0, 0.6306]], "relaxed_in": "r²SCAN", "starting_structure": "a calculated one from the Alexandria database"}, "ground_state": {"method": "r²SCAN", "program": "dft", "energy_above_hull_meV_per_atom": 91, "band_gap_eV": 0.0, "band_gap_with_spin_orbit_eV": 0.0, "magnetic_order": "ferrimagnetic"}, "notes_on_the_results": {"notes": ["Neither spin has a gap at the Fermi level in HSE06."]}, "run_times": {"this_property": ["HSE06 single point with band energies (12 atoms, 108 k-points, bands at 11 k-points, spin-polarised): 3.0 min on 16 vCPUs (AMD EPYC).", "HSE06 single point (12 atoms, 108 k-points, spin-polarised): 67 s on 16 vCPUs (AMD EPYC).", "Together these used 66 vCPU-minutes."]}}